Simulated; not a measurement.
{"formula": "CsPb2NiCl8", "space_group": "P-1", "property": "relaxed structure and formation energy", "method": {"name": "r²SCAN+U+rVV10 (U = 2.4 eV on Ni)", "program": "dft", "known_error": "On oxides and halides with a U in our tests, it missed measured formation enthalpies by 0.03 eV per atom and volumes by 2% on average. Its competing phases and elements may have used any of our builds. Put on one zero, their energies agreed within 0.13 meV per atom in nine of ten, but about one magnetic run in fifty ended in another state."}, "notes": ["A learned potential took the relaxation's first steps, and DFT finished it. No distortion of lower symmetry was looked for, except any that an order of spins or orbitals brings, so the crystal may be unstable against one.", "The values with spin–orbit coupling rest on a further run, with no atom moved and the spins started along c. All the others leave it out. In our tests on four compounds of Pb, formation energies lay 0.12 eV per atom below measured enthalpies on average without the coupling, and 0.03 below with it.", "The hull is built from a list of measured and predicted phases of these elements, in the same method. Most of those were relaxed by a learned potential and then loosely by DFT, which in a few left the potential's cell as it was.", "The energies of the metals with a U, and of O₂, F₂ and Cl₂, each have a shift that is fitted to measured formation enthalpies.", "The states at the Fermi level are averaged over about 0.1 eV.", "A label such as Cl1 counts that element's sites, in the structure's order.", "The formation energy is relative to bcc Cs, fcc Pb, Ni's fitted energy and Cl₂'s fitted energy.", "Our list of phases has no other structure of this formula, so none was compared.", "r²SCAN+U+rVV10 can choose the wrong magnetic order, or give one to a crystal that really has none."], "caution": "Some of these results are doubtful; see the notes after them.", "values": {"formation_energy_eV_per_atom": -1.287, "energy_above_hull_meV_per_atom": 99, "band_gap_eV": 0.0, "states_at_fermi_level_per_eV_per_atom": 0.4, "unenhanced_sommerfeld_coefficient_mJ_per_K2_per_mol_of_atoms": 0.94, "density_g_per_cm3": 4.43, "volume_Å3_per_atom": 27.76, "magnetic_order": "ferromagnetic", "kind_of_order_is_decided_in_this_method": false, "net_moment_μB_per_formula_unit": 1.05, "formation_energy_with_spin_orbit_eV_per_atom": -1.235, "band_gap_with_spin_orbit_eV": 0.0, "states_at_fermi_level_with_spin_orbit_per_eV_per_atom": 0.41, "dimensions_of_bonding": 3, "is_polar": false, "nearest_neighbours_Å": {"Ni–Cl": 2.32, "Pb–Cl": 2.78, "Cs–Cl": 3.51}, "neighbours": {"Cs": "12 Cl at 3.51 to 3.97 Å", "Pb": "7 Cl at 2.78 to 3.12 Å [1 more Cl at 3.54 Å]", "Ni": "6 Cl (2 at 2.32, 2 at 2.34 and 2 at 2.41 Å) [NiCl₆ octahedron]", "Cl1": "1 Ni at 2.41 Å, 1 Pb at 2.94 Å (Ni–Cl–Pb 85°) and 2 Cs at 3.58 and 3.97 Å", "Cl2 and Cl3": "1 Ni at 2.32 to 2.34 Å, 2 Pb at 3.00 to 3.12 Å and 1 Cs at 3.51 to 3.61 Å", "Cl4": "2 Pb at 2.78 and 2.79 Å (99° apart) and 2 Cs at 3.61 and 3.62 Å"}, "shortest_distances_of_other_pairs_Å": {"Pb–Ni": 3.65, "Pb–Pb": 3.97}, "lowest_mixture_of_other_formulas": [{"formula": "PbCl2", "space_group": "Pnma", "share_of_atoms": 0.375, "formation_energy_eV_per_atom": -1.389, "structure_is_from": "the Materials Project"}, {"formula": "Cs2PbCl6", "space_group": "Fm-3m", "share_of_atoms": 0.375, "formation_energy_eV_per_atom": -1.614, "structure_is_from": "the Materials Project"}, {"formula": "NiCl2", "space_group": "R-3m", "share_of_atoms": 0.25, "formation_energy_eV_per_atom": -1.039, "structure_is_from": "the Materials Project"}], "energy_above_that_mixture_meV_per_atom": 99}, "structure": {"cell": {"a": 6.421, "b": 6.74, "c": 8.112, "alpha": 71.69, "beta": 91.12, "gamma": 91.05}, "sites": [["Cs", "1a", 0, 0, 0], ["Pb", "2i", 0.4706, 0.4705, 0.2649], ["Ni", "1g", 0, 0.5, 0.5], ["Cl", "2i", 0.017, 0.4499, 0.2194], ["Cl", "2i", 0.2479, 0.2437, 0.6037], ["Cl", "2i", 0.2532, 0.7642, 0.4147], ["Cl", "2i", 0.4936, 0.7824, 0.9466]], "relaxed_in": "r²SCAN+U+rVV10 (U = 2.4 eV on Ni)", "before_relaxation": {"source": "a calculated one from the Alexandria database", "space_group": "P-1", "cell": {"a": 6.585, "b": 7.228, "c": 8.483, "alpha": 71.37, "beta": 89.05, "gamma": 89.91}, "sites": [["Cs", "1a", 0, 0, 0], ["Pb", "2i", 0.4608, 0.4666, 0.2571], ["Ni", "1g", 0, 0.5, 0.5], ["Cl", "2i", 0.0407, 0.4421, 0.2243], ["Cl", "2i", 0.239, 0.2757, 0.6061], ["Cl", "2i", 0.239, 0.7335, 0.4171], ["Cl", "2i", 0.4921, 0.7693, 0.9573]]}}, "notes_on_the_results": {"notes": ["Through its 7 Cl, Pb shares faces with 1 Pb and 1 Ni, and edges with 1 Pb and 1 Ni. Through its 6 Cl, Ni shares faces with 2 Pb, and edges with 2 Pb. That count leaves out Cs.", "The magnetic order is undecided, since the lowest states are too close to rank with confidence.", "Occupations of the d shells' natural orbitals, out of 1 for each spin, with U = 2.4 eV on Ni: Ni, majority 1.00 × 3, 0.96, 0.91 and minority 1.00 × 3, 0.25, 0.23.", "The electrons with a U may settle in several states, and this is the lowest that a search found in this cell.", "Its Fermi level lies about 0.5 eV below a gap of about 2.1 eV, with 1 hole between them for every 12 atoms.", "The crystal comes out as a metal with its U, which suits insulators: a U favours moments, and an order of charges or orbitals that would open a gap can be missed."]}, "run_times": {"relaxation_and_ground_state": ["The learned potential PET-OMat, first guess at the structure, which DFT may not use (12 atoms): 10 s on 4 vCPUs (Intel Xeon).", "r²SCAN+U+rVV10 single point, 29 runs: from 6 s (12 atoms, 72 k-points, light settings) to 5.6 min (48 atoms, 96 k-points, spin-polarised) on 16 vCPUs, summing to 20 min.", "r²SCAN+U+rVV10 single point, 2 runs (12 atoms, 18 k-points, spin-polarised, light settings): 13 to 37 s each on 4 vCPUs (Intel Xeon).", "r²SCAN+U+rVV10 search for the lowest filling of the orbitals, 2 runs (12 atoms, spin-polarised, light settings): 37 s (12 k-points) and 3.0 min (8 k-points) on 4 vCPUs (Intel Xeon).", "r²SCAN+U+rVV10 relaxation, 5 runs (spin-polarised): from 25 s (12 atoms, 120 k-points, 3 steps) to 2.1 min (48 atoms, 30 k-points, 5 steps) on 16 vCPUs, summing to 5.2 min.", "r²SCAN+U+rVV10 single point with band energies, 3 runs (12 atoms, 384 k-points, spin-polarised): from 62 s (bands at 52 k-points) to 3.4 min (bands at 364 k-points) on 16 vCPUs (Intel Xeon), summing to 5.5 min.", "r²SCAN+U+rVV10 single point with density of states (12 atoms, 75 k-points, 600-point k-mesh for the density of states, spin-polarised): 80 s on 16 vCPUs (Intel Xeon).", "r²SCAN+U+rVV10+SOC single point with density of states (12 atoms, 75 k-points, 600-point k-mesh for the density of states): 2.5 min on 16 vCPUs (Intel Xeon).", "Together these used 9.4 vCPU-hours."]}}